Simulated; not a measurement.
{"formula": "YbPd5Ga2", "space_group": "I4/mmm", "property": "relaxed structure and formation energy", "method": {"name": "r²SCAN", "program": "dft", "known_error": "On alloys and other crystals with few anions or none in our tests, it missed measured formation enthalpies by 0.05 eV per atom and volumes by 1.5% on average. Its competing phases and elements may have used any of our builds. Put on one zero, their energies agreed within 0.13 meV per atom in nine of ten, but about one magnetic run in fifty ended in another state."}, "notes": ["A learned potential took the relaxation's first steps, and DFT finished it. No distortion of lower symmetry was looked for, except any that an order of spins or orbitals brings, so the crystal may be unstable against one.", "The values with spin–orbit coupling rest on a further run, with no atom moved and the spins started along c. All the others leave it out.", "The hull is built from a list of measured and predicted phases of these elements, in the same method. Most of those were relaxed by a learned potential and then loosely by DFT, which in a few left the potential's cell as it was.", "In our tests the cohesive energies of 22 transition metals missed by 0.4 eV per atom on average, and a compound carries its elements' errors in proportion.", "The states at the Fermi level are averaged over about 0.1 eV.", "A label such as Pd1 counts that element's sites, in the structure's order.", "The formation energy is relative to fcc Yb, fcc Pd (ferromagnetic in r²SCAN, unlike the real metal; the moments lower that metal by about 10 meV per Pd atom) and α-Ga.", "Our list of phases has no other structure of this formula, so none was compared.", "r²SCAN binds trivalent Yb too weakly, by about 0.6 eV for each Yb atom beyond its usual error, and divalent YbCl₂ by 0.4, in our tests against measurement. It also puts Yb's filled 4f levels too high, which narrows the gap of a compound of divalent Yb or closes it.", "r²SCAN can give a metal moments that are too large, or that the real one lacks, and can choose the wrong order."], "caution": "Some of these results are doubtful; see the notes after them.", "structure": {"cell": {"a": 4.127, "c": 14.804}, "sites": [["Yb", "2a", 0, 0, 0], ["Pd", "2b", 0, 0, 0.5], ["Pd", "8g", 0, 0.5, 0.1437], ["Ga", "4e", 0, 0, 0.2536]], "relaxed_in": "r²SCAN", "before_relaxation": {"source": "a guess, made by putting other elements into another crystal's structure, and relaxing or resizing it with learned potentials", "space_group": "I4/mmm", "cell": {"a": 4.134, "c": 14.776}, "sites": [["Yb", "2a", 0, 0, 0], ["Pd", "2b", 0, 0, 0.5], ["Pd", "8g", 0, 0.5, 0.1437], ["Ga", "4e", 0, 0, 0.253]]}}, "values": {"formation_energy_eV_per_atom": -0.733, "energy_above_hull_meV_per_atom": 20, "cohesive_energy_eV_per_atom": 4.26, "band_gap_eV": 0.0, "states_at_fermi_level_per_eV_per_atom": 0.86, "unenhanced_sommerfeld_coefficient_mJ_per_K2_per_mol_of_atoms": 2.03, "density_g_per_cm3": 11.12, "volume_Å3_per_atom": 15.76, "magnetic_order": "antiferromagnetic", "kind_of_order_is_decided_in_this_method": false, "net_moment_μB_per_formula_unit": 0.0, "formation_energy_with_spin_orbit_eV_per_atom": -0.741, "band_gap_with_spin_orbit_eV": 0.0, "states_at_fermi_level_with_spin_orbit_per_eV_per_atom": 0.92, "dimensions_of_bonding": 3, "is_polar": false, "nearest_neighbours_Å": {"Pd–Ga": 2.56, "Yb–Pd": 2.92}, "neighbours": {"Yb": "12 Pd (4 at 2.92 and 8 at 2.96 Å) [cuboctahedron]", "Pd1": "4 Yb at 2.92 Å and 8 Pd at 2.96 Å [cuboctahedron]", "Pd2": "4 Ga (2 at 2.56 and 2 at 2.63 Å), 6 Pd (4 at 2.92 and 2 at 2.96 Å) and 2 Yb at 2.96 Å", "Ga": "8 Pd (4 at 2.56 and 4 at 2.63 Å) and 4 Ga at 2.92 Å [distorted cuboctahedron]"}, "shortest_distances_of_other_pairs_Å": {"Yb–Ga": 3.75}, "lowest_mixture_of_other_formulas": [{"formula": "YbPd6Ga4", "space_group": "P-6m2", "share_of_atoms": 0.458, "formation_energy_eV_per_atom": -0.769, "structure_is_by_analogy": true}, {"formula": "Yb4Pd12Ga", "space_group": "Im-3m", "share_of_atoms": 0.354, "formation_energy_eV_per_atom": -0.791, "structure_is_by_analogy": true}, {"formula": "Pd2Ga", "space_group": "Pnma", "share_of_atoms": 0.188, "formation_energy_eV_per_atom": -0.645, "structure_is_from": "the Materials Project"}], "energy_above_that_mixture_meV_per_atom": 20}, "notes_on_the_results": {"notes": ["The relaxed crystal is itself among the listed phases, one built by analogy with a form of YPd₅Al₂.", "The magnetic order is undecided, since the lowest states are too close to rank with confidence."]}, "run_times": {"relaxation_and_ground_state": ["The learned potential PET-MAD, first guess at the structure, which DFT may not use (8 atoms): 16 s on 4 vCPUs (Intel Xeon).", "r²SCAN single point, 7 runs: from 10 s (8 atoms, 243 k-points, light settings) to 48 s (8 atoms, 784 k-points, spin-polarised) on 4 vCPUs (Intel Xeon), summing to 3.4 min.", "r²SCAN single point, 3 runs (16 atoms, spin-polarised): from 21 s (144 k-points, light settings) to 36 s (392 k-points) on 16 vCPUs (Intel Xeon), summing to 78 s.", "r²SCAN relaxation (8 atoms, 400 k-points, spin-polarised, 5 steps): 25 s on 16 vCPUs (Intel Xeon).", "r²SCAN single point with band energies (16 atoms, 392 k-points, bands at 103 k-points, spin-polarised): 55 s on 16 vCPUs (Intel Xeon).", "r²SCAN single point with density of states (16 atoms, 98 k-points, 784-point k-mesh for the density of states, spin-polarised): 17 s on 16 vCPUs (AMD EPYC).", "r²SCAN+SOC single point with density of states (16 atoms, 98 k-points, 784-point k-mesh for the density of states): 2.5 min on 16 vCPUs (Intel Xeon).", "Together these used 1.7 vCPU-hours."]}}